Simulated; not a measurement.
{"material": "AuGa on GaSb(001)", "family": "metallic compounds on III–V and II–VI semiconductors", "design": {"semiconductor": "GaSb", "face": "(001)", "contact": "AuGa"}, "name": "AuGa on GaSb(001)", "semiconductor": "GaSb", "semiconductor_face": "(001)", "contact": "AuGa", "contact_structure": "relaxed from COD 9008926", "contact_space_group": "Pnma", "spin": "none, so any magnetic order is left out", "terminating_element": null, "segregated_element": null, "method": "Periodic cells of alternating semiconductor and contact, each with two interfaces and its own orientation of the contact, which takes the strain. The learned potential PET-MAD chose each cell's endings and arrangement. Our DFT code then relaxed all but the semiconductor's middle in r²SCAN (PAW, 480 eV). A barrier joins r²SCAN's Fermi level to the bulk's HSE06 band edges through the electrostatic potential in that middle, with spin–orbit coupling in the valence edge. It and the interface energy are means of the cell's two interfaces. The interface energy is against the bulk semiconductor and the strained contact, whose strain energy is the learned potential's, at the chemical potentials given, and against the pure element for any added atoms. A relaxation has settled once its forces are under 0.12 eV/Å and the next step promises under 0.03 eV, or once they are under 0.35 eV/Å and two steps have gained under 0.03 eV.", "check_against_measurements": {"summary": "This method failed its comparison with measurements on such contacts. Against 47 published barriers of cleanly laid contacts on III–V crystals, nearly all pure metals and two on an antimony-covered face, it was 0.30 eV off (root mean square), and 0.19 eV too low on average. The difference between two contacts on one crystal was 0.22 eV off, which is worse than the 0.17 eV of predicting none, though the difference between two semiconductors under one metal did beat that. These compounds, the ordered alloys and interface energies are unchecked. So these values are this method's, and aren't known to be a real contact's.", "properties": {}}, "notes": ["every interface is clean and at 0 K; the search lets the outer 3 to 4 Å of each crystal mix, which for a reactive metal can take up most or all of the contact, as that may be only 11 Å thick", "the search is short and can miss the lowest arrangement, and the barriers have no image lowering or band bending", "the k-mesh is shifted to leave out the zone's centre, so states at a band's very edge aren't sampled; a negative barrier means that the Fermi level lies in the band, and its size is rough", "VASP supplied the band edges' small steps from the k-mesh to the true extrema, and the spin–orbit shift"], "electron_barrier_eV": 0.43, "hole_barrier_eV": 0.11, "hse06_band_gap_eV": 0.54, "interface_energy_J_per_m2": 0.69, "values_are": "means over the cells", "cells_without_a_result": 0, "barrier_standard_error_eV": 0.08, "barrier_standard_error_is": "from the 0.14 eV by which such a contact's cells usually scatter", "chemical_potentials_against_the_elements_eV": {"Ga": -0.22, "Sb": -0.25, "Au": -0.22}, "cells": [{"contact_face": "(010)", "contact_strains_percent": [-1.0, -3.4], "area_angstrom2": 37.6, "formula": "Au15Ga32Sb18", "electron_barrier_eV": 0.51, "hole_barrier_eV": 0.03, "interface_energy_J_per_m2": 0.68, "rough_electron_barriers_at_the_semiconductors_upper_and_lower_faces_from_the_field_in_its_middle_eV": [0.41, 0.6], "k_mesh": [4, 4, 1], "largest_force_eV_per_angstrom": 0.062, "relaxation_settled": true, "thickest_mixed_layer_angstrom": 0.0, "contact_atoms": 30, "contact_atoms_over_3.6_angstrom_from_the_semiconductors": 21, "structure_from_the_learned_potential": {"lattice_angstrom": [[4.336, 4.336, 0.0], [-4.336, 4.336, 0.0], [1.19, 1.851, 41.516]], "species": ["Au", "Au", "Ga", "Ga", "Au", "Ga", "Sb", "Sb", "Ga", "Ga", "Sb", "Sb", "Ga", "Ga", "Sb", "Sb", "Ga", "Ga", "Sb", "Sb", "Ga", "Ga", "Sb", "Sb", "Ga", "Ga", "Sb", "Sb", "Ga", "Ga", "Sb", "Sb", "Ga", "Ga", "Sb", "Sb", "Ga", "Ga", "Sb", "Sb", "Ga", "Au", "Ga", "Ga", "Au", "Ga", "Au", "Ga", "Au", "Au", "Au", "Ga", "Ga", "Ga", "Ga", "Au", "Au", "Au", "Au", "Ga", "Ga", "Ga", "Ga", "Au", "Au"], "cartesian_positions_angstrom": [[-3.339, 4.105, -16.387], [-0.748, 5.692, -16.338], [1.913, 6.021, -16.245], [1.24, 2.366, -16.21], [1.027, 4.274, -14.552], [3.691, 4.356, -14.442], [-0.029, 6.407, -13.109], [0.018, 2.247, -13.045], [-2.201, 2.268, -11.547], [-2.163, 6.411, -11.507], [2.188, 4.347, -10.05], [-2.181, 4.33, -9.897], [0.044, 4.335, -8.458], [4.296, 4.341, -8.427], [0.002, 2.178, -6.895], [-0.001, 6.498, -6.9], [-2.168, 2.168, -5.366], [2.168, 2.168, -5.366], [-2.168, 4.336, -3.833], [2.168, 4.336, -3.833], [0.0, 0.0, -2.3], [0.0, 4.336, -2.3], [0.0, 2.168, -0.766], [0.0, 6.504, -0.766], [-2.168, 2.168, 0.766], [2.168, 2.168, 0.766], [-2.168, 4.336, 2.3], [2.168, 4.336, 2.3], [0.0, 0.0, 3.833], [0.0, 4.336, 3.833], [0.0, 2.168, 5.366], [0.0, 6.504, 5.366], [-2.174, 2.175, 6.892], [2.173, 2.168, 6.918], [2.173, 4.361, 8.437], [-2.168, 4.317, 8.453], [0.011, 4.282, 9.986], [-0.003, 0.012, 9.998], [-0.265, 6.488, 11.502], [0.213, 2.176, 11.633], [2.091, 5.881, 12.499], [-2.209, 5.849, 13.657], [-1.111, 3.528, 13.968], [2.499, 4.062, 14.046], [0.627, 7.625, 14.06], [-0.429, 5.798, 15.701], [0.661, 3.321, 15.784], [0.399, 0.745, 15.831], [2.242, 5.995, 15.894], [-2.149, 5.948, 17.659], [0.552, 7.575, 17.74], [-1.173, 3.487, 17.685], [2.428, 4.205, 17.721], [-0.396, 5.769, 19.596], [0.379, 0.725, 19.58], [0.616, 3.303, 19.573], [2.232, 5.998, 19.597], [-2.179, 5.94, 21.526], [0.565, 7.584, 21.431], [-1.16, 3.476, 21.475], [2.418, 4.191, 21.47], [-0.313, 5.811, 23.34], [0.374, 0.694, 23.357], [0.592, 3.349, 23.412], [2.268, 6.01, 23.318]]}, "structure_relaxed_in_r2scan": {"lattice_angstrom": [[4.336, 4.336, 0.0], [-4.336, 4.336, 0.0], [1.188, 1.815, 41.382]], "species": ["Au", "Au", "Ga", "Ga", "Au", "Ga", "Sb", "Sb", "Ga", "Ga", "Sb", "Sb", "Ga", "Ga", "Sb", "Sb", "Ga", "Ga", "Sb", "Sb", "Ga", "Ga", "Sb", "Sb", "Ga", "Ga", "Sb", "Sb", "Ga", "Ga", "Sb", "Sb", "Ga", "Ga", "Sb", "Sb", "Ga", "Ga", "Sb", "Sb", "Ga", "Au", "Ga", "Ga", "Au", "Ga", "Au", "Ga", "Au", "Au", "Au", "Ga", "Ga", "Ga", "Ga", "Au", "Au", "Au", "Au", "Ga", "Ga", "Ga", "Ga", "Au", "Au"], "cartesian_positions_angstrom": [[-3.32, 4.095, -16.344], [-0.723, 5.757, -16.304], [1.97, 6.021, -16.16], [1.247, 2.374, -16.186], [0.978, 4.269, -14.531], [3.637, 4.338, -14.447], [-0.026, 6.402, -13.068], [0.01, 2.222, -13.022], [-2.201, 2.257, -11.521], [-2.171, 6.411, -11.489], [2.195, 4.342, -10.036], [-2.185, 4.324, -9.883], [0.044, 4.332, -8.453], [4.297, 4.338, -8.414], [0.002, 2.173, -6.894], [-0.0, 6.496, -6.898], [-2.168, 2.168, -5.366], [2.168, 2.168, -5.366], [-2.168, 4.336, -3.833], [2.168, 4.336, -3.833], [0.0, 0.0, -2.3], [0.0, 4.336, -2.3], [0.0, 2.168, -0.766], [0.0, 6.504, -0.766], [-2.168, 2.168, 0.766], [2.168, 2.168, 0.766], [-2.168, 4.336, 2.3], [2.168, 4.336, 2.3], [0.0, 0.0, 3.833], [0.0, 4.336, 3.833], [0.0, 2.168, 5.366], [0.0, 6.504, 5.366], [-2.175, 2.164, 6.883], [2.172, 2.156, 6.918], [2.161, 4.355, 8.43], [-2.174, 4.304, 8.458], [0.01, 4.261, 9.989], [-0.021, 0.014, 9.986], [-0.245, 6.49, 11.502], [0.194, 2.144, 11.627], [2.087, 5.877, 12.538], [-2.214, 5.841, 13.628], [-1.14, 3.512, 14.032], [2.481, 4.073, 14.089], [0.609, 7.608, 14.07], [-0.431, 5.798, 15.708], [0.662, 3.317, 15.806], [0.36, 0.753, 15.826], [2.202, 5.996, 15.944], [-2.142, 5.92, 17.655], [0.564, 7.635, 17.753], [-1.15, 3.496, 17.688], [2.436, 4.166, 17.727], [-0.354, 5.786, 19.565], [0.366, 0.768, 19.589], [0.644, 3.327, 19.571], [2.25, 6.03, 19.532], [-2.138, 5.953, 21.509], [0.588, 7.605, 21.379], [-1.174, 3.499, 21.432], [2.435, 4.192, 21.403], [-0.259, 5.787, 23.257], [0.372, 0.721, 23.276], [0.623, 3.334, 23.351], [2.279, 6.029, 23.244]]}}, {"contact_face": "(100)", "contact_strains_percent": [1.0, -2.4], "area_angstrom2": 112.8, "formula": "Au50Ga94Sb48", "electron_barrier_eV": 0.38, "hole_barrier_eV": 0.16, "interface_energy_J_per_m2": 0.65, "k_mesh": [4, 2, 1], "largest_force_eV_per_angstrom": 0.066, "relaxation_settled": true, "thickest_mixed_layer_angstrom": 0.0, "contact_atoms": 90, "contact_atoms_over_3.6_angstrom_from_the_semiconductors": 60, "structure_from_the_learned_potential": {"lattice_angstrom": [[4.336, 8.672, 0.0], [-8.672, 8.672, 0.0], [-4.259, 4.176, 40.397]], "species": ["Au", "Au", "Au", "Au", "Au", "Au", "Au", "Au", "Au", "Au", "Ga", "Ga", "Ga", "Ga", "Ga", "Ga", "Ga", "Ga", "Ga", "Ga", "Au", "Au", "Au", "Au", "Au", "Au", "Au", "Au", "Au", "Au", "Ga", "Ga", "Ga", "Ga", "Ga", "Ga", "Sb", "Sb", "Sb", "Sb", "Sb", "Sb", "Ga", "Ga", "Ga", "Ga", "Ga", "Ga", "Sb", "Sb", "Sb", "Sb", "Sb", "Sb", "Ga", "Ga", "Ga", "Ga", "Ga", "Ga", "Sb", "Sb", "Sb", "Sb", "Sb", "Sb", "Ga", "Ga", "Ga", "Ga", "Ga", "Ga", "Sb", "Sb", "Sb", "Sb", "Sb", "Sb", "Ga", "Ga", "Ga", "Ga", "Ga", "Ga", "Sb", "Sb", "Sb", "Sb", "Sb", "Sb", "Ga", "Ga", "Ga", "Ga", "Ga", "Ga", "Sb", "Sb", "Sb", "Sb", "Sb", "Sb", "Ga", "Ga", "Ga", "Ga", "Ga", "Ga", "Sb", "Sb", "Sb", "Sb", "Sb", "Sb", "Ga", "Ga", "Ga", "Ga", "Ga", "Ga", "Sb", "Sb", "Sb", "Sb", "Sb", "Sb", "Ga", "Ga", "Ga", "Ga", "Ga", "Ga", "Au", "Au", "Au", "Au", "Au", "Au", "Au", "Au", "Au", "Au", "Ga", "Ga", "Ga", "Ga", "Ga", "Ga", "Ga", "Ga", "Ga", "Ga", "Au", "Au", "Au", "Au", "Au", "Au", "Au", "Au", "Au", "Au", "Ga", "Ga", "Ga", "Ga", "Ga", "Ga", "Ga", "Ga", "Ga", "Ga", "Au", "Au", "Au", "Au", "Au", "Au", "Au", "Au", "Au", "Au", "Ga", "Ga", "Ga", "Ga", "Ga", "Ga", "Ga", "Ga", "Ga", "Ga"], "cartesian_positions_angstrom": [[-5.949, 8.993, -16.489], [1.875, 3.817, -16.406], [0.112, 10.807, -16.383], [1.026, 7.334, -16.323], [-5.091, 5.582, -16.288], [-3.245, 7.914, -16.319], [2.84, 9.717, -16.324], [-2.38, 4.594, -16.301], [-4.165, 11.358, -16.225], [-4.977, 14.904, -16.168], [-1.853, 12.017, -15.229], [-7.813, 10.344, -15.256], [0.037, 5.198, -15.218], [-0.824, 8.697, -15.174], [-2.652, 15.647, -15.137], [1.619, 11.346, -14.376], [-5.316, 12.997, -14.206], [2.428, 7.908, -14.157], [-4.65, 9.204, -14.211], [-3.759, 5.94, -13.906], [-1.725, 13.81, -13.374], [-2.526, 8.135, -13.4], [1.037, 3.57, -13.316], [-1.578, 4.678, -13.301], [-3.539, 11.362, -13.268], [-0.594, 10.663, -13.209], [-0.84, 1.396, -13.239], [-4.335, 15.154, -13.166], [-6.966, 8.89, -13.181], [0.206, 7.099, -13.107], [-5.804, 10.976, -11.961], [2.24, 6.49, -11.65], [1.501, 10.7, -11.667], [-1.73, 6.596, -11.464], [-2.484, 15.161, -11.389], [-2.142, 10.851, -11.238], [-6.479, 12.949, -10.116], [-2.224, 4.273, -10.126], [-6.454, 8.802, -10.114], [2.148, 8.652, -10.029], [-2.144, 8.64, -9.814], [-2.187, 13.049, -9.792], [-0.007, 4.268, -8.58], [-8.652, 8.754, -8.536], [-4.393, 8.651, -8.419], [-4.432, 13.041, -8.392], [-4.278, 4.373, -8.408], [0.083, 8.631, -8.366], [0.004, 2.185, -6.923], [0.004, 6.422, -6.927], [0.017, 10.845, -6.898], [-4.336, 6.513, -6.87], [-4.352, 10.842, -6.9], [-4.342, 15.246, -6.929], [-2.168, 15.176, -5.366], [-6.504, 10.84, -5.366], [2.168, 6.504, -5.366], [2.168, 10.84, -5.366], [-2.168, 6.504, -5.366], [-2.168, 10.84, -5.366], [-6.504, 8.672, -3.833], [-6.504, 13.008, -3.833], [2.168, 8.672, -3.833], [-2.168, 4.336, -3.833], [-2.168, 8.672, -3.833], [-2.168, 13.008, -3.833], [0.0, 13.008, -2.3], [-4.336, 8.672, -2.3], [-4.336, 13.008, -2.3], [4.336, 8.672, -2.3], [0.0, 4.336, -2.3], [0.0, 8.672, -2.3], [-4.336, 6.504, -0.766], [-4.336, 10.84, -0.766], [-4.336, 15.176, -0.766], [0.0, 2.168, -0.766], [0.0, 6.504, -0.766], [0.0, 10.84, -0.766], [2.168, 10.84, 0.766], [-2.168, 6.504, 0.766], [-2.168, 10.84, 0.766], [-2.168, 15.176, 0.766], [-6.504, 10.84, 0.766], [2.168, 6.504, 0.766], [-2.168, 4.336, 2.3], [-2.168, 8.672, 2.3], [-2.168, 13.008, 2.3], [-6.504, 8.672, 2.3], [-6.504, 13.008, 2.3], [2.168, 8.672, 2.3], [4.336, 8.672, 3.833], [0.0, 4.336, 3.833], [0.0, 8.672, 3.833], [0.0, 13.008, 3.833], [-4.336, 8.672, 3.833], [-4.336, 13.008, 3.833], [0.0, 2.168, 5.366], [0.0, 6.504, 5.366], [0.0, 10.84, 5.366], [-4.336, 6.504, 5.366], [-4.336, 10.84, 5.366], [-4.336, 15.176, 5.366], [-2.169, 15.204, 6.909], [-6.505, 10.839, 6.919], [2.168, 6.49, 6.912], [2.167, 10.823, 6.897], [-2.166, 6.507, 6.896], [-2.17, 10.836, 6.893], [-2.202, 13.011, 8.401], [-2.167, 4.326, 8.408], [-2.168, 8.674, 8.442], [-6.454, 13.004, 8.466], [2.145, 8.66, 8.459], [-6.502, 8.685, 8.485], [-0.032, 13.04, 9.89], [0.009, 4.3, 9.926], [-4.369, 17.289, 10.004], [-4.302, 8.731, 10.023], [-0.024, 8.678, 10.025], [-4.286, 12.98, 10.058], [-4.471, 6.502, 11.438], [0.005, 2.134, 11.486], [-0.071, 6.442, 11.507], [-0.022, 10.927, 11.505], [-4.376, 15.146, 11.625], [-4.144, 10.856, 11.656], [-2.31, 6.228, 12.928], [-6.467, 10.752, 12.974], [-2.151, 2.51, 12.988], [2.018, 5.921, 13.052], [-6.55, 6.772, 13.278], [-1.56, 11.663, 13.627], [-5.648, 8.839, 14.489], [-3.866, 11.11, 14.604], [-5.039, 5.212, 14.651], [-6.447, 12.618, 14.686], [-2.214, 4.396, 14.702], [0.302, 10.272, 14.823], [1.251, 7.483, 14.933], [-4.756, 14.986, 14.913], [3.046, 9.668, 14.937], [-3.134, 7.52, 14.963], [-0.068, 3.168, 15.443], [-7.902, 8.457, 15.584], [-0.93, 6.47, 15.689], [-2.005, 9.66, 15.71], [-3.02, 13.332, 15.698], [-5.54, 10.771, 16.572], [0.476, 12.46, 16.614], [-4.886, 7.25, 16.763], [2.244, 5.655, 16.802], [1.387, 9.137, 16.97], [-1.48, 4.532, 17.611], [-3.256, 11.429, 17.771], [-2.398, 7.986, 17.861], [-0.62, 1.174, 17.891], [-4.062, 15.0, 17.866], [1.236, 3.445, 17.755], [-1.446, 13.733, 17.825], [-6.65, 8.746, 17.844], [-0.591, 10.456, 17.937], [0.334, 6.948, 17.982], [-4.309, 9.361, 18.919], [-5.099, 12.815, 18.916], [2.723, 7.655, 19.005], [1.782, 11.18, 18.977], [-3.426, 5.812, 18.881], [-2.518, 15.439, 19.849], [-7.738, 10.27, 19.877], [0.011, 4.965, 19.746], [-0.818, 8.492, 19.866], [-1.719, 11.95, 19.885], [-3.158, 7.805, 20.903], [-4.02, 11.253, 20.949], [-4.879, 14.751, 20.968], [2.897, 9.523, 20.988], [-2.281, 4.345, 20.893], [-5.859, 8.892, 20.972], [-6.714, 12.402, 20.932], [1.072, 7.102, 21.003], [0.202, 10.597, 21.023], [-4.988, 5.417, 20.976], [-2.107, 9.928, 22.121], [-2.996, 13.392, 22.069], [-8.19, 8.223, 22.091], [-0.367, 2.963, 22.038], [-1.246, 6.462, 22.047], [-4.75, 7.368, 22.959], [-5.57, 10.842, 22.984], [2.165, 5.56, 22.979], [1.298, 9.032, 23.022], [-3.9, 3.812, 22.933]]}, "structure_relaxed_in_r2scan": {"lattice_angstrom": [[4.336, 8.672, 0.0], [-8.672, 8.672, 0.0], [-4.269, 4.181, 40.389]], "species": ["Au", "Au", "Au", "Au", "Au", "Au", "Au", "Au", "Au", "Au", "Ga", "Ga", "Ga", "Ga", "Ga", "Ga", "Ga", "Ga", "Ga", "Ga", "Au", "Au", "Au", "Au", "Au", "Au", "Au", "Au", "Au", "Au", "Ga", "Ga", "Ga", "Ga", "Ga", "Ga", "Sb", "Sb", "Sb", "Sb", "Sb", "Sb", "Ga", "Ga", "Ga", "Ga", "Ga", "Ga", "Sb", "Sb", "Sb", "Sb", "Sb", "Sb", "Ga", "Ga", "Ga", "Ga", "Ga", "Ga", "Sb", "Sb", "Sb", "Sb", "Sb", "Sb", "Ga", "Ga", "Ga", "Ga", "Ga", "Ga", "Sb", "Sb", "Sb", "Sb", "Sb", "Sb", "Ga", "Ga", "Ga", "Ga", "Ga", "Ga", "Sb", "Sb", "Sb", "Sb", "Sb", "Sb", "Ga", "Ga", "Ga", "Ga", "Ga", "Ga", "Sb", "Sb", "Sb", "Sb", "Sb", "Sb", "Ga", "Ga", "Ga", "Ga", "Ga", "Ga", "Sb", "Sb", "Sb", "Sb", "Sb", "Sb", "Ga", "Ga", "Ga", "Ga", "Ga", "Ga", "Sb", "Sb", "Sb", "Sb", "Sb", "Sb", "Ga", "Ga", "Ga", "Ga", "Ga", "Ga", "Au", "Au", "Au", "Au", "Au", "Au", "Au", "Au", "Au", "Au", "Ga", "Ga", "Ga", "Ga", "Ga", "Ga", "Ga", "Ga", "Ga", "Ga", "Au", "Au", "Au", "Au", "Au", "Au", "Au", "Au", "Au", "Au", "Ga", "Ga", "Ga", "Ga", "Ga", "Ga", "Ga", "Ga", "Ga", "Ga", "Au", "Au", "Au", "Au", "Au", "Au", "Au", "Au", "Au", "Au", "Ga", "Ga", "Ga", "Ga", "Ga", "Ga", "Ga", "Ga", "Ga", "Ga"], "cartesian_positions_angstrom": [[-5.94, 8.998, -16.453], [1.888, 3.825, -16.395], [0.108, 10.772, -16.357], [1.01, 7.353, -16.284], [-5.082, 5.571, -16.296], [-3.25, 7.914, -16.316], [2.845, 9.748, -16.298], [-2.386, 4.57, -16.288], [-4.16, 11.35, -16.21], [-4.971, 14.904, -16.152], [-1.842, 11.996, -15.222], [-7.822, 10.336, -15.238], [0.034, 5.196, -15.21], [-0.868, 8.689, -15.13], [-2.638, 15.635, -15.13], [1.634, 11.33, -14.352], [-5.346, 13.014, -14.192], [2.424, 7.927, -14.134], [-4.606, 9.227, -14.22], [-3.767, 5.86, -13.945], [-1.758, 13.799, -13.363], [-2.57, 8.017, -13.4], [1.024, 3.547, -13.293], [-1.575, 4.668, -13.291], [-3.561, 11.396, -13.248], [-0.594, 10.658, -13.187], [-0.836, 1.388, -13.196], [-4.346, 15.165, -13.144], [-6.955, 8.886, -13.152], [0.205, 7.08, -13.081], [-5.782, 10.992, -11.929], [2.236, 6.502, -11.616], [1.467, 10.686, -11.646], [-1.729, 6.592, -11.436], [-2.528, 15.158, -11.355], [-2.13, 10.872, -11.229], [-6.485, 12.962, -10.112], [-2.208, 4.258, -10.14], [-6.447, 8.812, -10.125], [2.152, 8.652, -10.014], [-2.139, 8.651, -9.814], [-2.171, 13.054, -9.77], [-0.008, 4.266, -8.569], [-8.652, 8.762, -8.53], [-4.387, 8.649, -8.42], [-4.432, 13.037, -8.392], [-4.254, 4.386, -8.405], [0.085, 8.64, -8.356], [0.006, 2.184, -6.913], [0.0, 6.422, -6.926], [0.019, 10.854, -6.896], [-4.335, 6.517, -6.866], [-4.352, 10.839, -6.9], [-4.34, 15.248, -6.933], [-2.168, 15.176, -5.366], [-6.504, 10.84, -5.366], [2.168, 6.504, -5.366], [2.168, 10.84, -5.366], [-2.168, 6.504, -5.366], [-2.168, 10.84, -5.366], [-6.504, 8.672, -3.833], [-6.504, 13.008, -3.833], [2.168, 8.672, -3.833], [-2.168, 4.336, -3.833], [-2.168, 8.672, -3.833], [-2.168, 13.008, -3.833], [0.0, 13.008, -2.3], [-4.336, 8.672, -2.3], [-4.336, 13.008, -2.3], [4.336, 8.672, -2.3], [0.0, 4.336, -2.3], [0.0, 8.672, -2.3], [-4.336, 6.504, -0.766], [-4.336, 10.84, -0.766], [-4.336, 15.176, -0.766], [0.0, 2.168, -0.766], [0.0, 6.504, -0.766], [0.0, 10.84, -0.766], [2.168, 10.84, 0.766], [-2.168, 6.504, 0.766], [-2.168, 10.84, 0.766], [-2.168, 15.176, 0.766], [-6.504, 10.84, 0.766], [2.168, 6.504, 0.766], [-2.168, 4.336, 2.3], [-2.168, 8.672, 2.3], [-2.168, 13.008, 2.3], [-6.504, 8.672, 2.3], [-6.504, 13.008, 2.3], [2.168, 8.672, 2.3], [4.336, 8.672, 3.833], [0.0, 4.336, 3.833], [0.0, 8.672, 3.833], [0.0, 13.008, 3.833], [-4.336, 8.672, 3.833], [-4.336, 13.008, 3.833], [0.0, 2.168, 5.366], [0.0, 6.504, 5.366], [0.0, 10.84, 5.366], [-4.336, 6.504, 5.366], [-4.336, 10.84, 5.366], [-4.336, 15.176, 5.366], [-2.167, 15.205, 6.908], [-6.506, 10.844, 6.918], [2.166, 6.493, 6.911], [2.168, 10.827, 6.896], [-2.166, 6.51, 6.893], [-2.168, 10.836, 6.892], [-2.208, 13.01, 8.4], [-2.16, 4.332, 8.402], [-2.157, 8.677, 8.438], [-6.449, 13.01, 8.467], [2.136, 8.664, 8.453], [-6.507, 8.688, 8.481], [-0.027, 13.035, 9.868], [0.015, 4.328, 9.922], [-4.382, 17.29, 9.988], [-4.297, 8.741, 9.993], [-0.02, 8.679, 10.031], [-4.287, 12.991, 10.068], [-4.441, 6.516, 11.387], [-0.026, 2.144, 11.444], [-0.072, 6.456, 11.528], [-0.018, 10.939, 11.512], [-4.374, 15.158, 11.635], [-4.156, 10.854, 11.644], [-2.319, 6.224, 12.929], [-6.508, 10.73, 12.916], [-2.14, 2.539, 12.978], [2.032, 5.917, 13.06], [-6.494, 6.771, 13.193], [-1.532, 11.704, 13.64], [-5.676, 8.85, 14.439], [-3.844, 11.065, 14.56], [-5.058, 5.258, 14.689], [-6.414, 12.574, 14.642], [-2.226, 4.402, 14.693], [0.298, 10.253, 14.798], [1.265, 7.443, 14.975], [-4.746, 14.931, 14.906], [3.027, 9.68, 14.945], [-3.131, 7.626, 14.911], [-0.064, 3.166, 15.374], [-7.925, 8.424, 15.558], [-0.99, 6.494, 15.688], [-1.992, 9.721, 15.786], [-3.026, 13.286, 15.7], [-5.501, 10.75, 16.575], [0.46, 12.452, 16.607], [-4.84, 7.237, 16.749], [2.253, 5.619, 16.798], [1.37, 9.13, 16.975], [-1.492, 4.519, 17.592], [-3.24, 11.438, 17.784], [-2.384, 7.938, 17.856], [-0.624, 1.12, 17.868], [-4.072, 14.958, 17.859], [1.222, 3.41, 17.725], [-1.449, 13.743, 17.822], [-6.648, 8.708, 17.8], [-0.584, 10.434, 17.967], [0.335, 6.926, 17.967], [-4.291, 9.344, 18.888], [-5.11, 12.789, 18.925], [2.727, 7.627, 18.989], [1.81, 11.172, 18.966], [-3.431, 5.79, 18.901], [-2.534, 15.42, 19.847], [-7.746, 10.25, 19.843], [-0.013, 4.957, 19.729], [-0.819, 8.488, 19.883], [-1.716, 11.987, 19.894], [-3.157, 7.834, 20.899], [-4.017, 11.271, 20.962], [-4.887, 14.754, 20.982], [2.889, 9.519, 20.978], [-2.295, 4.344, 20.937], [-5.852, 8.894, 20.926], [-6.729, 12.401, 20.917], [1.072, 7.097, 20.986], [0.209, 10.617, 21.002], [-4.982, 5.438, 21.021], [-2.102, 9.965, 22.13], [-2.992, 13.406, 22.081], [-8.182, 8.227, 22.077], [-0.362, 2.964, 22.024], [-1.248, 6.483, 22.045], [-4.747, 7.414, 22.946], [-5.592, 10.834, 22.969], [2.155, 5.553, 22.974], [1.296, 9.025, 23.023], [-3.913, 3.818, 22.958]]}}, {"contact_face": "(001)", "contact_strains_percent": [2.7, -1.6], "area_angstrom2": 112.8, "formula": "Au39Ga84Sb48", "electron_barrier_eV": 0.4, "hole_barrier_eV": 0.14, "interface_energy_J_per_m2": 0.73, "k_mesh": [4, 2, 1], "largest_force_eV_per_angstrom": 0.069, "relaxation_settled": true, "thickest_mixed_layer_angstrom": 1.1, "contact_atoms": 75, "contact_atoms_over_3.6_angstrom_from_the_semiconductors": 46, "structure_from_the_learned_potential": {"lattice_angstrom": [[4.336, 8.672, 0.0], [-8.672, 8.672, 0.0], [2.055, -6.455, 37.185]], "species": ["Ga", "Ga", "Ga", "Ga", "Ga", "Ga", "Ga", "Ga", "Ga", "Ga", "Au", "Au", "Au", "Au", "Au", "Au", "Au", "Ga", "Ga", "Au", "Ga", "Ga", "Au", "Ga", "Ga", "Ga", "Ga", "Ga", "Sb", "Sb", "Sb", "Sb", "Sb", "Sb", "Ga", "Ga", "Ga", "Ga", "Ga", "Ga", "Sb", "Sb", "Sb", "Sb", "Sb", "Sb", "Ga", "Ga", "Ga", "Ga", "Ga", "Ga", "Sb", "Sb", "Sb", "Sb", "Sb", "Sb", "Ga", "Ga", "Ga", "Ga", "Ga", "Ga", "Sb", "Sb", "Sb", "Sb", "Sb", "Sb", "Ga", "Ga", "Ga", "Ga", "Ga", "Ga", "Sb", "Sb", "Sb", "Sb", "Sb", "Sb", "Ga", "Ga", "Ga", "Ga", "Ga", "Ga", "Sb", "Sb", "Sb", "Sb", "Sb", "Sb", "Ga", "Ga", "Ga", "Ga", "Ga", "Ga", "Sb", "Sb", "Sb", "Sb", "Sb", "Sb", "Ga", "Ga", "Ga", "Ga", "Ga", "Ga", "Sb", "Sb", "Sb", "Sb", "Sb", "Sb", "Ga", "Ga", "Ga", "Ga", "Au", "Au", "Au", "Au", "Au", "Au", "Au", "Au", "Au", "Au", "Ga", "Ga", "Ga", "Ga", "Ga", "Ga", "Ga", "Ga", "Ga", "Au", "Au", "Au", "Au", "Au", "Au", "Au", "Au", "Au", "Au", "Ga", "Ga", "Ga", "Ga", "Ga", "Ga", "Ga", "Ga", "Ga", "Ga", "Au", "Au", "Au", "Au", "Au", "Au", "Au", "Au", "Au", "Au"], "cartesian_positions_angstrom": [[-0.433, 5.371, -15.849], [0.1, 1.562, -15.92], [-1.787, 8.634, -15.864], [-3.44, 15.346, -15.627], [-2.127, 12.07, -15.062], [-5.36, 13.072, -14.794], [-4.317, 9.678, -14.852], [-2.571, 3.006, -14.592], [2.578, 8.188, -14.734], [-4.491, 5.184, -13.802], [-6.606, 10.746, -14.046], [-3.026, 7.827, -13.744], [-1.798, 5.252, -13.615], [-0.774, 1.543, -13.438], [-4.699, 15.132, -13.375], [0.909, 6.424, -13.658], [-3.826, 11.692, -13.141], [-0.487, 8.553, -13.363], [0.454, 3.904, -13.107], [-0.353, 11.127, -13.23], [-7.289, 8.38, -13.15], [-2.872, 13.945, -12.108], [-5.303, 6.96, -12.142], [1.746, 10.759, -11.705], [2.297, 6.496, -11.49], [-5.71, 10.958, -11.554], [-2.797, 6.537, -11.468], [-2.13, 10.832, -11.412], [-6.287, 8.698, -10.171], [-2.248, 4.288, -10.107], [2.157, 8.696, -10.03], [-6.535, 13.0, -9.998], [-2.121, 8.619, -9.94], [-2.197, 12.911, -9.759], [-8.574, 8.707, -8.6], [-0.07, 4.317, -8.498], [-4.279, 4.372, -8.397], [0.055, 8.648, -8.409], [-4.293, 8.698, -8.421], [-4.421, 13.014, -8.365], [0.007, 2.153, -6.945], [-0.003, 6.468, -6.909], [0.002, 10.841, -6.897], [-4.329, 6.53, -6.884], [-4.349, 10.842, -6.868], [-4.33, 15.241, -6.936], [-2.168, 15.176, -5.366], [-6.504, 10.84, -5.366], [2.168, 6.504, -5.366], [2.168, 10.84, -5.366], [-2.168, 6.504, -5.366], [-2.168, 10.84, -5.366], [-6.504, 8.672, -3.833], [-6.504, 13.008, -3.833], [2.168, 8.672, -3.833], [-2.168, 4.336, -3.833], [-2.168, 8.672, -3.833], [-2.168, 13.008, -3.833], [0.0, 13.008, -2.3], [-4.336, 8.672, -2.3], [-4.336, 13.008, -2.3], [4.336, 8.672, -2.3], [0.0, 4.336, -2.3], [0.0, 8.672, -2.3], [-4.336, 6.504, -0.766], [-4.336, 10.84, -0.766], [-4.336, 15.176, -0.766], [0.0, 2.168, -0.766], [0.0, 6.504, -0.766], [0.0, 10.84, -0.766], [2.168, 10.84, 0.766], [-2.168, 6.504, 0.766], [-2.168, 10.84, 0.766], [-2.168, 15.176, 0.766], [-6.504, 10.84, 0.766], [2.168, 6.504, 0.766], [-2.168, 4.336, 2.3], [-2.168, 8.672, 2.3], [-2.168, 13.008, 2.3], [-6.504, 8.672, 2.3], [-6.504, 13.008, 2.3], [2.168, 8.672, 2.3], [4.336, 8.672, 3.833], [0.0, 4.336, 3.833], [0.0, 8.672, 3.833], [0.0, 13.008, 3.833], [-4.336, 8.672, 3.833], [-4.336, 13.008, 3.833], [0.0, 2.168, 5.366], [0.0, 6.504, 5.366], [0.0, 10.84, 5.366], [-4.336, 6.504, 5.366], [-4.336, 10.84, 5.366], [-4.336, 15.176, 5.366], [-2.16, 15.176, 6.905], [-6.497, 10.832, 6.902], [2.17, 6.496, 6.9], [2.155, 10.843, 6.9], [-2.178, 6.5, 6.906], [-2.163, 10.838, 6.913], [-2.1, 13.016, 8.446], [-2.236, 4.332, 8.444], [-2.204, 8.662, 8.448], [-6.459, 8.669, 8.46], [2.129, 8.671, 8.433], [2.173, 4.325, 8.44], [-8.676, 8.74, 9.902], [-0.052, 4.35, 9.902], [-4.278, 12.985, 9.917], [-0.045, 8.643, 9.977], [-4.325, 8.689, 10.085], [-0.001, 13.034, 10.128], [-4.284, 15.207, 11.389], [0.026, 2.214, 11.492], [-0.133, 6.464, 11.482], [-4.189, 10.893, 11.558], [-0.078, 10.775, 11.583], [-4.206, 6.531, 11.758], [2.14, 6.399, 12.867], [-6.395, 11.149, 12.993], [2.16, 10.257, 13.077], [-6.472, 7.24, 13.33], [-2.013, 6.605, 13.472], [-2.204, 10.495, 13.333], [-3.963, 14.187, 13.95], [-4.403, 17.322, 14.227], [-0.88, 3.752, 13.898], [0.226, 11.252, 14.647], [1.498, 8.201, 14.544], [1.989, 4.462, 14.573], [-4.737, 5.647, 14.44], [-6.098, 9.319, 14.773], [-1.081, 8.78, 14.913], [-0.167, 5.944, 15.165], [-2.262, 12.562, 14.946], [0.459, 2.231, 15.531], [-3.744, 9.978, 15.373], [-2.906, 6.733, 15.948], [-4.715, 13.624, 16.289], [-2.252, 3.536, 16.041], [3.16, 8.705, 16.566], [-4.69, 4.265, 16.925], [-5.311, 7.414, 16.793], [-6.075, 11.384, 16.896], [1.665, 6.31, 17.008], [0.647, 9.407, 17.002], [-3.182, 11.755, 17.321], [-4.076, 15.65, 17.694], [-0.917, 2.281, 17.836], [-1.363, 5.409, 17.563], [-2.417, 8.824, 17.38], [-2.019, 14.237, 18.32], [-6.755, 9.174, 18.048], [1.022, 4.162, 18.377], [-0.123, 7.529, 18.561], [-0.894, 10.874, 18.386], [-3.432, 4.49, 19.24], [-4.419, 8.129, 19.215], [-4.976, 11.856, 19.263], [2.589, 6.602, 19.527], [1.786, 9.754, 19.526], [-2.23, 6.915, 19.962], [-2.938, 10.274, 19.937], [-3.866, 14.113, 20.206], [-0.049, 0.223, 19.774], [-1.002, 4.126, 20.15], [-5.107, 5.961, 20.639], [-5.91, 9.868, 20.712], [1.957, 4.196, 20.947], [0.855, 7.787, 21.01], [0.052, 11.116, 20.833]]}, "structure_relaxed_in_r2scan": {"lattice_angstrom": [[4.336, 8.672, 0.0], [-8.672, 8.672, 0.0], [2.08, -6.454, 37.209]], "species": ["Ga", "Ga", "Ga", "Ga", "Ga", "Ga", "Ga", "Ga", "Ga", "Ga", "Au", "Au", "Au", "Au", "Au", "Au", "Au", "Ga", "Ga", "Au", "Ga", "Ga", "Au", "Ga", "Ga", "Ga", "Ga", "Ga", "Sb", "Sb", "Sb", "Sb", "Sb", "Sb", "Ga", "Ga", "Ga", "Ga", "Ga", "Ga", "Sb", "Sb", "Sb", "Sb", "Sb", "Sb", "Ga", "Ga", "Ga", "Ga", "Ga", "Ga", "Sb", "Sb", "Sb", "Sb", "Sb", "Sb", "Ga", "Ga", "Ga", "Ga", "Ga", "Ga", "Sb", "Sb", "Sb", "Sb", "Sb", "Sb", "Ga", "Ga", "Ga", "Ga", "Ga", "Ga", "Sb", "Sb", "Sb", "Sb", "Sb", "Sb", "Ga", "Ga", "Ga", "Ga", "Ga", "Ga", "Sb", "Sb", "Sb", "Sb", "Sb", "Sb", "Ga", "Ga", "Ga", "Ga", "Ga", "Ga", "Sb", "Sb", "Sb", "Sb", "Sb", "Sb", "Ga", "Ga", "Ga", "Ga", "Ga", "Ga", "Sb", "Sb", "Sb", "Sb", "Sb", "Sb", "Ga", "Ga", "Ga", "Ga", "Au", "Au", "Au", "Au", "Au", "Au", "Au", "Au", "Au", "Au", "Ga", "Ga", "Ga", "Ga", "Ga", "Ga", "Ga", "Ga", "Ga", "Au", "Au", "Au", "Au", "Au", "Au", "Au", "Au", "Au", "Au", "Ga", "Ga", "Ga", "Ga", "Ga", "Ga", "Ga", "Ga", "Ga", "Ga", "Au", "Au", "Au", "Au", "Au", "Au", "Au", "Au", "Au", "Au"], "cartesian_positions_angstrom": [[-0.418, 5.374, -15.823], [0.112, 1.534, -15.893], [-1.783, 8.597, -15.864], [-3.468, 15.348, -15.663], [-2.155, 12.046, -15.107], [-5.338, 13.035, -14.813], [-4.305, 9.663, -14.9], [-2.627, 3.007, -14.607], [2.575, 8.184, -14.747], [-4.512, 5.19, -13.794], [-6.623, 10.713, -14.03], [-3.021, 7.806, -13.745], [-1.805, 5.244, -13.629], [-0.825, 1.567, -13.425], [-4.7, 15.119, -13.381], [0.923, 6.394, -13.646], [-3.822, 11.636, -13.14], [-0.471, 8.527, -13.335], [0.467, 3.873, -13.02], [-0.405, 11.112, -13.192], [-7.28, 8.33, -13.167], [-2.897, 13.898, -12.105], [-5.311, 6.918, -12.092], [1.7, 10.802, -11.682], [2.328, 6.52, -11.473], [-5.713, 10.967, -11.54], [-2.801, 6.513, -11.457], [-2.174, 10.842, -11.355], [-6.286, 8.721, -10.156], [-2.246, 4.287, -10.078], [2.166, 8.72, -10.024], [-6.533, 13.012, -9.996], [-2.116, 8.61, -9.934], [-2.174, 12.94, -9.733], [-8.565, 8.717, -8.604], [-0.054, 4.309, -8.491], [-4.268, 4.371, -8.362], [0.061, 8.646, -8.406], [-4.294, 8.708, -8.417], [-4.418, 13.028, -8.354], [0.007, 2.146, -6.941], [-0.003, 6.465, -6.91], [0.004, 10.834, -6.89], [-4.324, 6.544, -6.875], [-4.343, 10.846, -6.863], [-4.332, 15.254, -6.934], [-2.168, 15.176, -5.366], [-6.504, 10.84, -5.366], [2.168, 6.504, -5.366], [2.168, 10.84, -5.366], [-2.168, 6.504, -5.366], [-2.168, 10.84, -5.366], [-6.504, 8.672, -3.833], [-6.504, 13.008, -3.833], [2.168, 8.672, -3.833], [-2.168, 4.336, -3.833], [-2.168, 8.672, -3.833], [-2.168, 13.008, -3.833], [0.0, 13.008, -2.3], [-4.336, 8.672, -2.3], [-4.336, 13.008, -2.3], [4.336, 8.672, -2.3], [0.0, 4.336, -2.3], [0.0, 8.672, -2.3], [-4.336, 6.504, -0.766], [-4.336, 10.84, -0.766], [-4.336, 15.176, -0.766], [0.0, 2.168, -0.766], [0.0, 6.504, -0.766], [0.0, 10.84, -0.766], [2.168, 10.84, 0.766], [-2.168, 6.504, 0.766], [-2.168, 10.84, 0.766], [-2.168, 15.176, 0.766], [-6.504, 10.84, 0.766], [2.168, 6.504, 0.766], [-2.168, 4.336, 2.3], [-2.168, 8.672, 2.3], [-2.168, 13.008, 2.3], [-6.504, 8.672, 2.3], [-6.504, 13.008, 2.3], [2.168, 8.672, 2.3], [4.336, 8.672, 3.833], [0.0, 4.336, 3.833], [0.0, 8.672, 3.833], [0.0, 13.008, 3.833], [-4.336, 8.672, 3.833], [-4.336, 13.008, 3.833], [0.0, 2.168, 5.366], [0.0, 6.504, 5.366], [0.0, 10.84, 5.366], [-4.336, 6.504, 5.366], [-4.336, 10.84, 5.366], [-4.336, 15.176, 5.366], [-2.161, 15.174, 6.905], [-6.497, 10.839, 6.9], [2.17, 6.5, 6.897], [2.154, 10.848, 6.899], [-2.178, 6.505, 6.908], [-2.164, 10.836, 6.909], [-2.088, 13.008, 8.442], [-2.247, 4.337, 8.447], [-2.208, 8.668, 8.455], [-6.468, 8.672, 8.448], [2.122, 8.678, 8.422], [2.174, 4.333, 8.433], [-8.686, 8.754, 9.889], [-0.051, 4.363, 9.887], [-4.272, 12.964, 9.901], [-0.043, 8.647, 9.978], [-4.342, 8.699, 10.075], [-0.004, 13.043, 10.151], [-4.278, 15.202, 11.354], [0.003, 2.227, 11.477], [-0.137, 6.468, 11.472], [-4.186, 10.895, 11.545], [-0.021, 10.778, 11.601], [-4.249, 6.557, 11.757], [2.154, 6.373, 12.828], [-6.417, 11.134, 12.92], [2.198, 10.274, 13.113], [-6.525, 7.217, 13.263], [-2.029, 6.581, 13.439], [-2.194, 10.506, 13.313], [-4.007, 14.188, 13.952], [-4.42, 17.326, 14.164], [-0.924, 3.772, 13.948], [0.246, 11.332, 14.607], [1.48, 8.151, 14.525], [1.97, 4.428, 14.524], [-4.736, 5.711, 14.484], [-6.1, 9.299, 14.72], [-1.086, 8.815, 14.908], [-0.137, 5.986, 15.121], [-2.25, 12.595, 14.944], [0.452, 2.21, 15.493], [-3.739, 9.954, 15.34], [-2.867, 6.736, 15.926], [-4.755, 13.59, 16.276], [-2.264, 3.508, 16.126], [3.127, 8.652, 16.502], [-4.696, 4.217, 16.941], [-5.288, 7.474, 16.787], [-6.109, 11.347, 16.9], [1.666, 6.235, 17.044], [0.628, 9.443, 16.95], [-3.212, 11.787, 17.302], [-4.104, 15.632, 17.68], [-0.861, 2.155, 17.796], [-1.355, 5.448, 17.538], [-2.434, 8.841, 17.369], [-1.994, 14.277, 18.279], [-6.78, 9.153, 18.086], [1.0, 4.115, 18.421], [-0.08, 7.55, 18.554], [-0.905, 10.854, 18.399], [-3.412, 4.495, 19.237], [-4.374, 8.15, 19.218], [-4.997, 11.866, 19.281], [2.602, 6.534, 19.552], [1.777, 9.746, 19.497], [-2.161, 6.91, 19.983], [-2.944, 10.329, 19.926], [-3.78, 14.117, 20.214], [-0.081, 0.153, 19.821], [-1.012, 4.034, 20.105], [-5.086, 5.957, 20.63], [-5.904, 9.851, 20.703], [1.932, 4.205, 20.982], [0.904, 7.781, 21.029], [0.085, 11.106, 20.842]]}}], "notes_on_the_results": {"notes": ["the chemical potentials given are in the middle of the range that the two crystals allow; the search could add or remove atoms at those, as if from a reservoir, and the interface energy includes what that gained; had the two crystals been their only source, with pure elements left over, the same cells would give about 0.7 J/m², or less if those elements reacted in turn", "the calculated gap is 0.2 to 0.4 eV narrower than the measured one"]}, "run_times": ["structure search with the learned potential PET-MAD, 3 runs (65 to 192 atoms): 562 to 1,278 s each on 16 vCPUs (AMD EPYC, Intel Xeon).", "r²SCAN relaxation in our DFT code (65 atoms): 47 s on 16 vCPUs (AMD EPYC).", "r²SCAN single point in our DFT code (65 atoms): 208 s on 16 vCPUs (AMD EPYC).", "r²SCAN relaxation in our DFT code, 2 runs (171 to 192 atoms): 155 to 185 s each on 60 vCPUs (AMD EPYC).", "r²SCAN single point in our DFT code, 2 runs (171 to 192 atoms): 143 to 156 s each on 60 vCPUs (AMD EPYC)."]}